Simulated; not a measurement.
{"formula": "Sr5In2Ga", "space_group": "Pbam", "property": "Bader charges", "method": {"name": "r²SCAN, with Bader's analysis of the density", "program": "our DFT code", "known_error": "In our tests on over 100 crystals, our DFT code's and VASP's mean charges of an element differed by 0.01 e in the median, and by about 0.3 e at most, in perchlorates, where our DFT code's match a calculation with all the electrons."}, "notes": ["Sites are numbered by element in the order of the structure's list, and are given only where an element's atoms differ by 0.05 e or more.", "A Bader charge is not an oxidation state: in a salt it's usually smaller, and in an alloy it also counts how the atoms share the space.", "Our own script averages the atoms' charges, and gives any maximum of the density on a bond between two like atoms of a non-metal or metalloid to those atoms.", "Electrons between the atoms, as in an electride, count as an atom's unless the density has a maximum there."], "caution": "The crystal's structure or ground state is in some doubt; see the notes after the results.", "structure": {"cell": {"a": 7.437, "b": 13.995, "c": 5.639}, "sites": [["Sr", "2a", 0, 0, 0], ["Sr", "4g", 0.135, 0.2838, 0], ["Sr", "4h", 0.1653, 0.5996, 0.5], ["In", "4h", 0.1245, 0.8572, 0.5], ["Ga", "2c", 0, 0.5, 0]], "relaxed_in": "r²SCAN", "starting_structure": "a calculated one from the Alexandria database"}, "values": {"mean_charges_e": {"Sr": 1.2, "In": -1.97, "Ga": -2.04}, "charges_of_unlike_sites_e": {"Sr1": 1.24, "Sr2": 1.16, "Sr3": 1.21}, "mean_basin_volumes_Å3": {"Sr": 24.8, "In": 58.6, "Ga": 52.5}}, "ground_state": {"method": "r²SCAN", "program": "our DFT code", "energy_above_hull_meV_per_atom": 66, "magnetic_order": "antiferromagnetic", "kind_of_order_is_decided_in_this_method": false}, "notes_on_the_results": {"notes": ["The remaining notes are on the crystal's structure and ground state.", "The magnetic order is undecided, since the lowest states are too close to rank with confidence. DFT often gives a metal weak moments that the real one lacks, so this one's may not be real.", "In its magnetic order, a distortion shifts atoms by up to 0.07 Å, which is averaged out in the structure that is given."]}, "run_times": {"this_property": ["Our DFT code, r²SCAN single point with Bader charges, 2 runs (32 atoms, 84 k-points, spin-polarised): 7.2 to 18 min each on 16 vCPUs (AMD EPYC)."]}}